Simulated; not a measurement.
{"formula": "C18H9F4NO2", "space_group": "P-1", "property": "spin–orbit splittings at the band edges", "method": {"name": "r²SCAN with spin–orbit coupling", "program": "dft", "known_error": "In our tests on 11 semiconductors with no atom heavier than tellurium, r²SCAN's split-off energies were typically 5% under the measured ones (in Carrier and Wei, arXiv:cond-mat/0403409), while its gaps are usually too narrow, and its spin splittings have had only one test against measurement (Sakano et al., arXiv:1205.3005)."}, "notes": ["The bands, and so the gap, were made self-consistent with spin–orbit coupling, with no atom moved.", "The crystal has an inversion, which with time reversal keeps every level twofold, so no band's spins are split.", "Coordinates of k are in the reciprocal axes of the conventional cell."], "caution": "The crystal's structure or ground state is in some doubt; see the notes after the results.", "values": {"r²SCAN_gap_without_the_coupling_eV": 1.89, "r²SCAN_gap_with_the_coupling_eV": 1.89, "valence_top_at": "near k = (0.42, 0, 0.5)", "conduction_bottom_at": "near k = (0.04, −0.46, 0)", "valence_spin_splitting_meV": 0, "valence_spin_splitting_coefficient_α_eV_Å": 0, "conduction_spin_splitting_meV": 0, "conduction_spin_splitting_coefficient_α_eV_Å": 0}, "structure": {"cell": {"a": 6.158, "b": 9.75, "c": 11.966, "alpha": 84.62, "beta": 87.99, "gamma": 73.68}, "sites": [["C", "2i", -0.0057, 0.1935, 0.0636], ["C", "2i", 0.0064, 0.5916, 0.6775], ["C", "2i", 0.0318, 0.0593, 0.677], ["C", "2i", 0.0512, 0.0772, 0.144], ["C", "2i", 0.0717, 0.4895, 0.7682], ["C", "2i", 0.0996, 0.2522, 0.5519], ["C", "2i", 0.0997, 0.9468, 0.7704], ["C", "2i", 0.1004, 0.7329, 0.5062], ["C", "2i", 0.1652, 0.15, 0.6421], ["C", "2i", 0.1683, 0.6257, 0.6032], ["C", "2i", 0.169, 0.9259, 0.3799], ["C", "2i", 0.2228, 0.7136, 0.9371], ["C", "2i", 0.2345, 0.8232, 0.4693], ["C", "2i", 0.2992, 0.4186, 0.7859], ["C", "2i", 0.3136, 0.8504, 0.7739], ["C", "2i", 0.3781, 0.7381, 0.8571], ["C", "2i", 0.397, 0.5552, 0.6235], ["C", "2i", 0.4619, 0.4515, 0.713], ["H", "2i", 0.0552, 0.5352, 0.1748], ["H", "2i", 0.1713, 0.3526, 0.3344], ["H", "2i", 0.2013, 0.3253, 0.529], ["H", "2i", 0.2715, -0.0018, 0.3559], ["H", "2i", 0.3172, 0.1439, 0.6877], ["H", "2i", 0.3505, 0.338, 0.8557], ["H", "2i", 0.3883, 0.8163, 0.5133], ["H", "2i", 0.3605, 0.6039, 0.2741], ["H", "2i", 0.4752, 0.4208, 0.4334], ["O", "2i", 0.2687, 0.8452, 0.1356], ["O", "2i", 0.4368, 0.014, 0.115], ["N", "2i", 0.2691, 0.971, 0.1313], ["F", "2i", 0.1361, 0.2135, 0.9819], ["F", "2i", 0.282, 0.6055, 0.0157], ["F", "2i", 0.4108, 0.3446, 0.14], ["F", "2i", 0.4691, 0.8616, 0.6954]], "relaxed_in": "r²SCAN+rVV10", "starting_structure": "a measured one from the Crystallography Open Database"}, "ground_state": {"method": "r²SCAN+rVV10", "program": "dft", "energy_above_hull_meV_per_atom": 424, "magnetic_order": "none"}, "notes_on_the_results": {"notes": ["Without the coupling, neither edge is a threefold level that lies clear of the other bands, so no split-off energy is given.", "The remaining notes are on the crystal's structure and ground state.", "Its volume ends 6% smaller than in the measured structure from which it began. The calculation leaves out thermal and zero-point expansion.", "In our tests on crystals of molecules, so narrow a gap in r²SCAN+rVV10 was typically 25 to 40% narrower than HSE06's, which may itself be too narrow."]}, "run_times": {"this_property": ["r²SCAN single point, 2 runs (68 atoms): 16 s (16 k-points) and 25 s (60 k-points) on 16 vCPUs (Intel Xeon).", "r²SCAN single point with band energies, 3 runs (68 atoms, 16 k-points): from 14 s (bands at 15 k-points) to 27 s (bands at 29 k-points) on 16 vCPUs (Intel Xeon), summing to 66 s.", "r²SCAN+SOC single point with band energies (68 atoms, 16 k-points, with a search for the band edges over many further k-points): 2.1 min on 16 vCPUs (Intel Xeon).", "Together these used 63 vCPU-minutes."]}}